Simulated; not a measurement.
{"formula": "ZrCoIn", "space_group": "Pmma", "property": "altermagnetism and spin splitting", "method": {"name": "r²SCAN", "program": "dft", "known_error": "Its classing of a given order agreed with a second analysis for all 137 antiferromagnets in our tests, so it is as sure as the calculated order and structure."}, "notes": ["The remaining notes are on the crystal's structure and ground state.", "r²SCAN puts the magnetic metals Cr, Fe and Co too low in energy beside many of their compounds, so one that has been made can seem unstable, most of all where that element is among its competing phases.", "r²SCAN can give a metal moments that are too large, or that the real one lacks, and can choose the wrong order."], "caution": "The crystal's structure or ground state is in some doubt; see the notes after the results.", "structure": {"cell": {"a": 13.002, "b": 3.306, "c": 7.487}, "sites": [["Zr", "2e", 0.25, 0, 0.1731], ["Zr", "4i", 0.0505, 0, 0.7964], ["Co", "2e", 0.25, 0, 0.5554], ["Co", "4j", 0.0924, 0.5, 0.07], ["In", "2f", 0.25, 0.5, 0.8297], ["In", "4j", 0.1095, 0.5, 0.4337]], "relaxed_in": "r²SCAN", "starting_structure": "a calculated one from the Alexandria database"}, "values": {"is_altermagnet": false, "largest_spin_moment_within_a_sphere_μB": 1.26, "best_other_order_less_best_altermagnet_meV_per_magnetic_atom": -14}, "ground_state": {"method": "r²SCAN", "program": "dft", "energy_above_hull_meV_per_atom": 50, "magnetic_order": "antiferromagnetic", "kind_of_order_is_decided_in_this_method": false}, "notes_on_the_results": {"notes": ["In the calculated order, spins are opposed in all of the Co2–Co2 pairs at 2.62 Å and in none of the Co1–Co1 pairs at 3.31 Å. An element's sites are numbered as they come in the structure. The real crystal's pattern can be another.", "It isn't an altermagnet, since a translation takes one spin's atoms to the other's, which makes the two spins' bands the same at every k-point. Of the orders that were searched, the best altermagnet lies 14 meV per Co higher. That compares the best order of each sort on the structure and k-points of the search's rougher runs, and so leaves out what each gains by relaxing.", "The remaining notes are on the crystal's structure and ground state.", "Learned potentials relaxed some other structures of this formula and put them higher, and DFT didn't calculate them, so one may still be lower.", "The magnetic order is undecided, since the lowest states are too close to rank with confidence."]}}